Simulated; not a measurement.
{"material": "amorphous Zr₄₃Hf₃₆Mg₂₁ oxide", "family": "amorphous high-κ oxides", "design": {"base": "Zr", "second": "Hf", "second_percent": 36, "third": "Mg", "third_percent": 21, "fourth": null, "fourth_percent": 0, "nitrogen": 0}, "nominal_atomic_percent": {"Hf": 12.9, "Mg": 7.53, "O": 64.16, "Zr": 15.41}, "method": "One cell of this glass, which learned potentials quenched from the melt and DFT then relaxed. One cell's values scatter about the glass's. Springs kept the hot anions from pairing. So fast a quench leaves more disorder than a real glass has, and the composition may really crystallise or unmix. VASP then calculated the cells in r²SCAN+rVV10 at one k-point, without spin. A cell counts as relaxed if no force is over 0.15 eV/Å. A learned potential proposes how the ions follow a strain or a field, and directions in which it slides are pinned. That can leave one cell's modulus a fifth too high. The moduli are Voigt's averages, an upper bound. Neighbours are counted within 1.32 times the cation's usual distance to its three nearest anions, and their means are over the cations. The mean bond length averages each kind of bond's median. The formation energy is from the elements' crystals and molecules, whose runs had their own cutoff and k-meshes, with no correction. The electrons' responses are plain r²SCAN's. The spectrum is of independent electrons on a finer mesh, with the empty bands raised by HSE06's shift. Tauc's line is fitted where α is 30,000 to 200,000 per cm, and no gap is given where it ends well below the cells' lowest transitions. The index is at 633 nm, from ε∞ in a finite field, with that spectrum's dispersion.", "check_against_measurements": {"summary": "Against measurements on dense films and bulk glasses of oxides and oxynitrides, this method's mean error, and its root-mean-square error in a change, were: density 1% low and 5% (45 cases); Young's modulus 18% low and 21% (29 cases); index 1% high and 3% (34 cases); dielectric constant κ 3% low and 37% (76 cases); Tauc gap 13% low and 23% (31 cases, and 1 with no value). Over amorphous materials of all sorts, they were 1% high and 2% for 50 bond lengths, and 1% high and 13% for 53 coordination numbers. No formation energy or thermal conductivity was compared.", "properties": {"density": {"bar": "met", "least_change_taken_as_resolved": "12%"}, "Young's modulus": {"bar": "missed, with an error in a change of 21% (23% among films), against a bar of 11% and 64% for predicting no change", "least_change_taken_as_resolved": "26%"}, "refractive index": {"bar": "missed, with an error in a change of 4.1% among films, against a bar of 3.5% and 19% for predicting no change", "least_change_taken_as_resolved": "7%"}, "dielectric constant κ": {"bar": "missed, with an error in a change of 37% (45% among films), against a bar of 15% and 90% for predicting no change", "least_change_taken_as_resolved": "57%"}, "Tauc gap": {"bar": "missed, with an error in a change of 23%, against a bar of 9% and 39% for predicting no change", "least_change_taken_as_resolved": "26%"}, "mean bond length": {"bar": "missed, with an error in a change of 2.7% among films, against a bar of 2% and 22% for predicting no change", "least_change_taken_as_resolved": "4%"}, "mean coordination number": {"bar": "missed, with an error in a change of 13% (15% among films), against a bar of 10% and 69% for predicting no change", "least_change_taken_as_resolved": "17%"}}}, "known_limit": "In the comparison with measurements, five of nine films with much La or Zr had a calculated κ of 1.6 to 1.8 times the measured one, though two of LaLuO₃ had a third too little. So a rise in κ that comes from adding either may not be real.", "atoms_in_the_cell": {"Hf": 13, "Mg": 8, "O": 66, "Zr": 16}, "density_g_per_cm3": 6.817, "youngs_modulus_gpa": 163.956, "mean_coordination": 6.189, "mean_bond_length_angstrom": 2.106, "formation_energy_ev_per_atom": -3.581, "static_dielectric_constant": 21.51, "refractive_index": 2.102, "tauc_gap_ev": 5.355, "bulk_modulus_gpa": 137.245, "shear_modulus_gpa": 63.016, "electronic_dielectric_constant": 4.284, "hse06_gap_between_levels_at_gamma_ev": 5.347, "failures": [], "structure_from_the_learned_potential": {"cubic_cell_side_angstrom": 10.724, "positions_angstrom": {"Hf": [[2.735, 0.544, 0.147], [5.706, 10.528, 6.123], [8.503, 0.472, 9.556], [2.477, 1.919, 5.907], [1.106, 6.761, 7.303], [7.749, 2.088, 3.602], [8.524, 7.869, 7.516], [8.021, 3.173, 8.313], [8.788, 9.606, 1.638], [6.26, 5.466, 9.803], [4.755, 1.982, 8.802], [10.523, 0.277, 6.869], [3.224, 8.069, 5.045]], "Mg": [[10.206, 6.141, 10.642], [6.746, 8.138, 3.976], [7.88, 6.539, 1.763], [2.591, 9.85, 7.953], [9.371, 3.446, 0.515], [2.564, 4.732, 4.122], [8.848, 10.218, 4.573], [4.722, 2.78, 4.018]], "O": [[4.183, 2.317, 0.082], [1.645, 2.39, 4.221], [9.478, 3.029, 4.22], [9.008, 5.555, 4.296], [4.553, 8.439, 9.5], [4.218, 0.945, 4.86], [1.922, 8.044, 8.64], [3.915, 3.952, 2.642], [9.274, 5.228, 1.46], [3.675, 3.757, 5.474], [6.776, 1.84, 9.771], [7.292, 10.097, 0.132], [9.857, 4.103, 8.004], [5.776, 1.369, 7.253], [8.766, 1.231, 7.565], [0.562, 4.432, 10.469], [3.74, 7.646, 1.3], [0.076, 2.873, 1.892], [9.916, 6.401, 6.563], [3.681, 0.321, 9.06], [9.576, 9.157, 6.134], [8.634, 8.547, 3.476], [4.364, 10.381, 1.082], [5.684, 3.906, 8.452], [9.035, 9.46, 8.678], [9.867, 10.526, 0.174], [7.923, 4.082, 6.467], [1.789, 9.542, 0.323], [1.89, 0.115, 6.393], [7.138, 0.423, 4.837], [7.702, 7.319, 5.616], [1.665, 2.142, 10.225], [10.213, 7.189, 8.818], [4.419, 6.069, 8.884], [3.557, 6.511, 3.824], [6.418, 6.307, 3.232], [7.908, 2.704, 1.691], [1.847, 5.011, 7.996], [1.587, 4.904, 2.415], [3.152, 2.804, 7.823], [8.915, 0.575, 2.826], [10.431, 0.562, 4.901], [7.993, 4.522, 9.816], [6.494, 3.578, 4.218], [0.202, 9.802, 2.484], [5.532, 5.889, 6.397], [0.269, 7.027, 3.069], [2.837, 9.314, 3.408], [1.222, 7.902, 5.556], [0.793, 4.98, 5.023], [9.183, 7.882, 0.695], [0.738, 10.419, 8.606], [6.316, 9.267, 2.375], [4.046, 9.157, 6.766], [5.707, 1.526, 2.682], [3.201, 6.674, 6.636], [6.234, 6.939, 0.6], [5.9, 4.506, 0.888], [9.464, 2.267, 9.705], [2.278, 1.379, 1.947], [7.019, 6.93, 8.573], [0.582, 2.405, 6.813], [5.134, 9.031, 4.6], [1.104, 7.217, 0.335], [3.322, 5.213, 0.384], [6.65, 9.127, 7.246]], "Zr": [[0.11, 8.927, 9.837], [10.004, 4.122, 5.981], [4.647, 10.426, 3.11], [6.049, 2.542, 0.942], [0.407, 1.198, 3.077], [3.917, 4.756, 7.244], [1.5, 8.349, 2.11], [0.851, 3.312, 8.823], [5.66, 8.933, 0.428], [3.008, 7.03, 10.233], [7.004, 5.352, 5.106], [4.619, 5.817, 2.087], [10.44, 4.679, 2.991], [5.192, 7.664, 7.657], [2.189, 3.513, 1.127], [9.936, 7.433, 4.732]]}}, "structure_relaxed_by_dft": {"cubic_cell_side_angstrom": 10.701, "positions_angstrom": {"Hf": [[2.732, 0.537, 0.146], [5.693, 10.51, 6.123], [8.499, 0.485, 9.539], [2.47, 1.92, 5.897], [1.095, 6.732, 7.284], [7.73, 2.076, 3.602], [8.502, 7.859, 7.501], [7.982, 3.158, 8.269], [8.724, 9.586, 1.632], [6.248, 5.449, 9.782], [4.756, 1.972, 8.791], [10.503, 0.273, 6.849], [3.206, 8.067, 5.043]], "Mg": [[10.173, 6.134, 10.617], [6.74, 8.125, 3.964], [7.858, 6.532, 1.758], [2.584, 9.833, 7.928], [9.338, 3.447, 0.513], [2.561, 4.73, 4.121], [8.844, 10.189, 4.553], [4.709, 2.777, 4.018]], "O": [[4.17, 2.316, 0.082], [1.638, 2.399, 4.211], [9.466, 3.01, 4.196], [8.991, 5.519, 4.307], [4.535, 8.43, 9.465], [4.211, 0.942, 4.866], [1.91, 8.031, 8.614], [3.909, 3.934, 2.635], [9.247, 5.223, 1.462], [3.666, 3.747, 5.462], [6.768, 1.836, 9.754], [7.27, 10.071, 0.091], [9.806, 4.096, 7.974], [5.809, 1.382, 7.245], [8.746, 1.248, 7.547], [0.544, 4.433, 10.44], [3.749, 7.641, 1.293], [0.083, 2.872, 1.874], [9.876, 6.385, 6.56], [3.686, 0.309, 9.037], [9.558, 9.142, 6.118], [8.626, 8.52, 3.468], [4.371, 10.368, 1.078], [5.667, 3.897, 8.43], [9.03, 9.459, 8.648], [9.843, 10.509, 0.191], [7.886, 4.051, 6.435], [1.796, 9.504, 0.325], [1.882, 0.102, 6.36], [7.12, 0.403, 4.821], [7.678, 7.306, 5.602], [1.668, 2.136, 10.217], [10.188, 7.176, 8.796], [4.412, 6.053, 8.877], [3.539, 6.51, 3.813], [6.403, 6.294, 3.22], [7.894, 2.691, 1.689], [1.833, 4.992, 7.989], [1.594, 4.897, 2.421], [3.159, 2.781, 7.802], [8.889, 0.565, 2.813], [10.406, 0.577, 4.892], [7.975, 4.491, 9.805], [6.479, 3.568, 4.197], [0.201, 9.768, 2.496], [5.511, 5.875, 6.386], [0.255, 6.989, 3.057], [2.831, 9.298, 3.406], [1.208, 7.886, 5.543], [0.809, 4.998, 5.047], [9.154, 7.868, 0.688], [0.752, 10.424, 8.6], [6.355, 9.251, 2.348], [4.042, 9.152, 6.743], [5.703, 1.517, 2.689], [3.191, 6.666, 6.624], [6.229, 6.922, 0.589], [5.885, 4.499, 0.891], [9.483, 2.269, 9.679], [2.291, 1.355, 1.958], [7.006, 6.91, 8.551], [0.582, 2.396, 6.797], [5.128, 9.011, 4.579], [1.093, 7.193, 0.335], [3.311, 5.208, 0.386], [6.646, 9.106, 7.227]], "Zr": [[0.108, 8.915, 9.82], [9.983, 4.1, 5.959], [4.638, 10.405, 3.108], [6.036, 2.537, 0.954], [0.404, 1.202, 3.059], [3.896, 4.74, 7.244], [1.488, 8.321, 2.117], [0.797, 3.279, 8.83], [5.642, 8.911, 0.41], [2.987, 7.026, 10.205], [6.98, 5.342, 5.093], [4.604, 5.815, 2.084], [10.421, 4.678, 2.979], [5.181, 7.643, 7.636], [2.207, 3.508, 1.13], [9.915, 7.403, 4.727]]}}, "run_times": ["melt and quench on the learned potential PET-MAD-S 1.6 (with VASP's single points, to correct its pressure), 6 runs (98 to 103 atoms): 4,504 to 8,647 s each on 4 vCPUs (AMD EPYC, Intel Xeon).", "r²SCAN+rVV10 relaxation in VASP, 6 runs (98 to 103 atoms): 249 to 519 s each on 16 vCPUs (AMD EPYC, Intel Xeon).", "r²SCAN response to a field in VASP, 4 runs (98 to 103 atoms): 863 to 1,608 s each on 16 vCPUs (AMD EPYC, Intel Xeon).", "r²SCAN+rVV10 force constants in VASP, 4 runs (98 to 103 atoms): 374 to 962 s each on 16 vCPUs (AMD EPYC, Intel Xeon).", "r²SCAN+rVV10 elastic constants in VASP, 4 runs (98 to 103 atoms): 916 to 1,345 s each on 16 vCPUs (AMD EPYC, Intel Xeon).", "HSE06 levels in VASP, 4 runs (98 to 103 atoms): 202 to 348 s each on 16 vCPUs (AMD EPYC, Intel Xeon).", "r²SCAN optical spectrum in VASP, 4 runs (98 to 103 atoms): 494 to 888 s each on 16 vCPUs (AMD EPYC, Intel Xeon).", "r²SCAN+rVV10 elastic constants in VASP, with no result, 2 runs: 962 to 1,221 s each on 16 vCPUs (AMD EPYC)."]}